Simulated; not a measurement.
{"guest": "Al", "face": "MnP-type RhSi(011)", "about": "Al in place of Si, from the face inwards. That bears on whether it gathers at the face of a growing film of RhSi, or is buried in it. The face was cut from the crystal with a = 5.57, b = 3.11, c = 6.39 Å, with Si outermost.", "method": "Plane-wave PAW DFT in VASP 6.6.1, with its usual datasets at 450 eV. rev-vdW-DF2 made the structures, from the proposals of the learned potential PET-MAD. RPBE, BEEF-vdW and r²SCAN+rVV10 are single points on those, with all lengths scaled to each one's own lattice. The face is an ideal one, in a small cell with no other defect, and energies are electronic unless they say otherwise. The slab is Rh32Si32, 9.8 Å thick with its lowest 20 atoms held, in a cell of 0.79 nm² by 23.6 Å. Its k-mesh is 3×3 for structures and 4×4 shifted for energies, which are extrapolated from a Gaussian smearing of 0.2 eV, and have a dipole correction. The slab's runs have no spin, and each state was tested for a magnet from one start in rev-vdW-DF2. Against rev-vdW-DF2's, lengths are +0.8% in RPBE, +0.5% in BEEF-vdW, -0.5% in r²SCAN+rVV10. The guest is counted from solid Al, and the atom that it replaces from solid Si, which needn't be in equilibrium with this compound.", "search": "One Si atom was replaced in each of 4 of its planes. At each site, PET-MAD relaxed 32 starts up to 1.5 Å off the site, and DFT the lowest one or two that stayed within 2.4 Å of it and left the other atoms on theirs. Any structure in which whole planes of the film had slid was set aside, even if lower, since these values are for the unfaulted film. The guest may be lower between the atoms, on top of the face, or where a neighbour has filled the site, none of which is sought here, and nor is any barrier.", "known_errors": ["Our check against measurements, mostly quoted ones, had only lone atoms in pure metals, with no halogen and only two on a lattice site. It added the interstitials' zero-point energies. For the deepest H's energy against the enthalpy of solution in the bulk, in 14 cases (H), rev-vdW-DF2 was off by a mean 0.11 eV (24% of their mean size), and by 21% in the changes between them, which met our mark. The first figure is 42% in RPBE, 52% in BEEF-vdW and 23% in r²SCAN+rVV10. For the face's state against the deepest, beside the enthalpy of segregation, in 15 cases (C, S, Si and H), rev-vdW-DF2 was off by a mean 0.29 eV (23% of their mean size), and by 56% in the changes between them, which missed our mark. The first figure is 25% in RPBE, 25% in BEEF-vdW and 30% in r²SCAN+rVV10. Those on a lattice site were off by 0.70 eV (50%) and 0.75 eV (79%), against measurements that we had marked beforehand as weak.", "In random samples, the differences between a case's states and tops moved by a mean 0.01 eV (1% of their mean size) and at most 0.10 eV, in 174 cases, with two more k-points each way in rev-vdW-DF2. Lone atoms' formation energies then moved by a mean 0.01 eV (1% of their mean size) and at most 0.14 eV, in 171 cases. The Bader charges' grid wasn't tested.", "Our DFT code, a second code with its own datasets, differed on the energies between states and tops by a mean 0.02 eV (1% of their mean size) and at most 0.14 eV, in 122 cases, and in r²SCAN+rVV10 by a mean 0.02 eV (1% of their mean size) and at most 0.15 eV, in 122 cases. It didn't repeat the formation energies.", "On lattice sites, a larger slab moved those differences in rev-vdW-DF2 by a mean 0.11 eV (13% of their mean size) and at most 0.53 eV, in 18 cases, and the formation energies by a mean 0.09 eV (5% of their mean size) and at most 0.59 eV, in 20 cases.", "Between the atoms, a larger slab moved those differences in rev-vdW-DF2 by a mean 0.08 eV (4% of their mean size) and at most 0.37 eV, in 9 cases, and the formation energies by a mean 0.05 eV (4% of their mean size) and at most 0.20 eV, in 9 cases.", "With three times the starts, on the same potential, 1 of 119 states and 1 of 15 tops were new or over 0.05 eV lower."], "sites": [{"site_under_the_outermost_atoms_Å": 0.0, "the_guest_lies": "in the site", "formation_energy_eV": {"rev-vdW-DF2": 0.0, "RPBE": 0.11, "BEEF-vdW": 0.04, "r²SCAN+rVV10": 0.06, "range": "0.11 eV, of values near zero", "signs": "too near zero to tell"}, "energy_over_that_at_4.2_Å_eV": {"rev-vdW-DF2": -0.22, "RPBE": -0.13, "BEEF-vdW": -0.15, "r²SCAN+rVV10": -0.22, "range": "0.09 eV, 50% of their mean size", "signs": "agree"}, "in_rev-vdW-DF2": {"move_off_the_site_Å": 0.16, "height_over_the_clean_face's_outermost_atoms_Å": 0.16, "nearest_neighbours_Å": {"Rh": [2.46, 2.47, 2.49, 2.5], "Si": [2.58]}, "bader_charge_e": 1.53, "largest_move_of_a_film_atom_Å": 0.09, "it_and_its_neighbours_Å": "Al 0.00 0.00 0.16; Rh 2.30 0.49 -0.57; Rh -2.32 0.45 -0.56; Rh -0.17 2.28 -0.84; Rh 1.04 -2.04 -0.84; Si -1.32 -1.64 -1.35"}}, {"site_under_the_outermost_atoms_Å": 1.4, "the_guest_lies": "in the site", "formation_energy_eV": {"rev-vdW-DF2": 0.34, "RPBE": 0.37, "BEEF-vdW": 0.33, "r²SCAN+rVV10": 0.43, "range": "0.10 eV, 27% of their mean size", "signs": "agree"}, "energy_over_that_at_4.2_Å_eV": {"rev-vdW-DF2": 0.12, "RPBE": 0.13, "BEEF-vdW": 0.13, "r²SCAN+rVV10": 0.15, "range": "0.03 eV, 23% of their mean size", "signs": "agree"}, "in_rev-vdW-DF2": {"move_off_the_site_Å": 0.06, "height_over_the_clean_face's_outermost_atoms_Å": -1.43, "nearest_neighbours_Å": {"Rh": [2.44, 2.48, 2.51, 2.51, 2.51, 2.56], "Si": [2.56, 2.83]}, "bader_charge_e": 1.85, "largest_move_of_a_film_atom_Å": 0.1, "it_and_its_neighbours_Å": "Al 0.00 0.00 -1.43; Rh -2.31 -0.46 -0.77; Rh 0.20 -2.27 -0.44; Rh 2.39 -0.33 -0.77; Rh 1.16 0.57 -3.58; Rh -0.94 2.14 -0.50; Rh -1.04 -1.30 -3.37; Si 1.34 1.67 -0.02; Si 0.17 2.60 -2.54"}}, {"site_under_the_outermost_atoms_Å": 2.6, "the_guest_lies": "in the site", "formation_energy_eV": {"rev-vdW-DF2": 0.1, "RPBE": 0.1, "BEEF-vdW": 0.06, "r²SCAN+rVV10": 0.16, "range": "0.10 eV, 95% of their mean size", "signs": "agree"}, "energy_over_that_at_4.2_Å_eV": {"rev-vdW-DF2": -0.12, "RPBE": -0.14, "BEEF-vdW": -0.13, "r²SCAN+rVV10": -0.12, "range": "0.02 eV, 16% of their mean size", "signs": "agree"}, "in_rev-vdW-DF2": {"move_off_the_site_Å": 0.1, "height_over_the_clean_face's_outermost_atoms_Å": -2.47, "nearest_neighbours_Å": {"Rh": [2.44, 2.51, 2.51, 2.52, 2.56, 2.57], "Si": [2.7, 2.82, 2.95]}, "bader_charge_e": 1.91, "largest_move_of_a_film_atom_Å": 0.19, "it_and_its_neighbours_Å": "Al 0.00 0.00 -2.47; Rh 0.28 1.15 -0.34; Rh -0.96 2.13 -3.37; Rh -0.99 -1.38 -0.62; Rh 0.12 -2.37 -3.30; Rh -2.26 -0.44 -3.60; Rh 2.29 -0.49 -3.53; Si 1.29 1.61 -4.22; Si 2.50 0.72 -1.38; Si 1.26 -0.98 0.01"}}, {"site_under_the_outermost_atoms_Å": 4.2, "the_guest_lies": "in the site", "formation_energy_eV": {"rev-vdW-DF2": 0.22, "RPBE": 0.24, "BEEF-vdW": 0.19, "r²SCAN+rVV10": 0.28, "range": "0.09 eV, 39% of their mean size", "signs": "agree"}, "in_rev-vdW-DF2": {"move_off_the_site_Å": 0.04, "height_over_the_clean_face's_outermost_atoms_Å": -4.24, "nearest_neighbours_Å": {"Rh": [2.46, 2.48, 2.48, 2.5, 2.52, 2.54], "Si": [2.67, 2.69]}, "bader_charge_e": 1.89, "largest_move_of_a_film_atom_Å": 0.08, "it_and_its_neighbours_Å": "Al 0.00 0.00 -4.24; Rh -0.10 2.35 -3.51; Rh 0.98 -2.16 -3.53; Rh -0.08 -1.34 -6.33; Rh -2.27 0.44 -3.30; Rh 2.30 0.39 -3.29; Rh 1.21 1.23 -6.11; Si -1.26 -1.68 -2.59; Si -2.30 -0.86 -5.34"}}], "run_times": ["rev-vdW-DF2 single points on a crystal at several volumes in VASP, 3 runs (1 to 8 atoms): 364 to 872 s each on 16 vCPUs (AMD EPYC).", "RPBE single points on a crystal at several volumes in VASP, 3 runs (1 to 8 atoms): 19 to 295 s each on 16 vCPUs (AMD EPYC).", "BEEF-vdW single points on a crystal at several volumes in VASP, 3 runs (1 to 8 atoms): 347 to 846 s each on 16 vCPUs (AMD EPYC).", "r²SCAN+rVV10 single points on a crystal at several volumes in VASP, 3 runs (1 to 8 atoms): 100 to 819 s each on 16 vCPUs (AMD EPYC).", "a search with the learned potential PET-MAD, 5 runs (64 atoms): 43 to 62 s each on 16 vCPUs (AMD EPYC, Intel Xeon).", "rev-vdW-DF2 relaxation of a slab in VASP, with the learned potential PET-MAD choosing the steps, 6 runs (64 atoms): 924 to 1,359 s each on 16 vCPUs (AMD EPYC, Intel Xeon).", "rev-vdW-DF2 single point on a slab in VASP, with Bader's charges by critic2, 5 runs (64 atoms): 552 to 827 s each on 16 vCPUs (AMD EPYC, Intel Xeon).", "RPBE, BEEF-vdW and r²SCAN+rVV10 single points on a slab in VASP, 5 runs (64 atoms): 2,163 to 2,922 s each on 16 vCPUs (AMD EPYC, Intel Xeon).", "rev-vdW-DF2 test for spin in VASP, 5 runs (64 atoms): 1,482 to 2,701 s each on 16 vCPUs (AMD EPYC, Intel Xeon)."]}